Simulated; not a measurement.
{"material": "amorphous Nb₂O₅ on AlGaAs₂", "family": "amorphous insulators on silicon, germanium and other cubic channels", "design": {"channel": "AlGaAs2", "host": "Nb", "guest": null, "share": 0.4, "nitrogen": 0}, "what": "one periodic stack of amorphous Nb₂O₅ and AlGaAs₂(001), with two interfaces", "formula": "Al24Ga24Nb36As40O102", "method": "A stack is periodic, with two abrupt interfaces on AlGaAs₂(001), and has no native oxide, interlayer, hydrogen or fixed charge. Both of the channel's faces end in Al and Ga. The insulator has just enough extra anions to take the electrons of the faces' cut bonds. The channel is an unstrained, ordered cell of eight atoms, and not a random alloy. The insulator was melted and quenched between the faces by the learned potential PET-MAD, with every mass set to 25 u, under restraints that keep the channel whole, its back bonds free of anions, the anions apart and the film unpolarised. Then r²SCAN relaxed it for up to about eight steps at one k-point, with the channel's inner planes held, and lined up the two sides by the potentials at their atoms. The insulator's edges are medians over 6 cells of the glass alone, which PET-MAD quenched and r²SCAN relaxed. They are from PBE0 with 1/ε∞ of exact exchange, in one snapshot of PET-MAD's zero-point and 300 K vibrations. The channel's edges are HSE06's at r²SCAN's lattice, with the valence edge raised as spin–orbit coupling raises r²SCAN's. The code is our DFT code, but for the channel's lattice and spin–orbit shift and the glass's ε∞, which are VASP's.", "check_against_measurements": {"summary": "This method failed its check, against internal photoemission from one group on 12 channels and photoemission from seven groups on silicon. Between channels, a change in the insulator's conduction edge over the channel's valence edge was 0.68 eV off (root mean square), where 0.5 was allowed and predicting no change gives 0.70. A change of insulator was 0.69 eV off for electrons, against 0.64, and 0.87 for holes, against 0.92. Without silica, both were about twice as far off as predicting no change. Against internal photoemission, the conduction edges of insulators other than silica lay 0.5 eV too low on silicon, on average, and 0.5 eV too high on germanium. Barriers for holes were 0.7 eV too high on average, and Al₂O₃'s and HfO₂'s on silicon 0.9 to 2.3 eV too high. Nine of the alloy channels weren't compared, SiGe among them. The channel's gap, which the barrier for electrons subtracts, is unchecked, as are the density, the permittivity and the bonds.", "properties": {}}, "caveats": ["The potential feels no long-range field, and it sets where the ions near the interface end up, and so the interface's dipole. Melting eight pairs again in r²SCAN moved their mean barriers by up to 0.7 eV, and the standard errors leave that out.", "A stack has a gap if r²SCAN gives it over 0.3 eV at its one k-point. The others are averaged in, and the mean is unsound if they are the majority.", "By our own rule, a cell is partly crystallised if its cations' strongest Bragg peak is over half a perfect crystal's. Glassy ones have 0.15 to 0.4 of it, and some lie between.", "The hybrid's gaps of these glasses can miss those of real films by about 2 eV either way. Silica's is 9.9 eV against a measured 8.9 (Afanas'ev and Stesmans, 2000)."], "this_stack": {"electron_barrier_ev": -0.389, "hole_barrier_ev": 3.922, "r2scan_gap_at_one_k_point_ev": 0.637}, "mean_of_all_stacks": {"electron_barrier_ev": -0.38, "hole_barrier_ev": 3.913, "percent_with_a_gap": 60.0}, "partly_crystallised": false, "strongest_bragg_peak_of_the_cations": 0.211, "mean_atom_of_the_channel_faces": {"bonds_to_insulator_anions": 2.0, "bonds_to_insulator_cations": 0.0, "bonds_along_the_face": 0.0, "share_with_under_four_bonds": 0.0}, "largest_force_left_ev_angstrom": 0.05, "quench_ps": 13.8, "structure_from_learned_potential": {"lattice_angstrom": [[11.347, 0.0, 0.0], [0.0, 11.347, 0.0], [0.0, 0.0, 36.696]], "sites_fractional": [["Al", 0.9993, 0.0287, 0.3861], ["Ga", 0.2112, 0.2215, 0.3859], ["Al", 0.9929, 0.4774, 0.3834], ["Ga", 0.2739, 0.7765, 0.3803], ["Al", 0.4868, 0.9808, 0.3854], ["Ga", 0.7777, 0.2902, 0.3836], ["Al", 0.5043, 0.5347, 0.3901], ["Ga", 0.7259, 0.7277, 0.384], ["As", 0.1231, 0.3644, 0.3443], ["As", 0.3697, 0.1228, 0.35], ["As", 0.1151, 0.8816, 0.3497], ["As", 0.3742, 0.6283, 0.3446], ["As", 0.6132, 0.3825, 0.3513], ["As", 0.8677, 0.1318, 0.346], ["As", 0.6222, 0.8733, 0.3461], ["As", 0.8782, 0.6248, 0.3487], ["Al", 0.9966, 0.2462, 0.3071], ["Ga", 0.2482, 0.0002, 0.3097], ["Al", 0.9982, 0.7495, 0.31], ["Ga", 0.2481, 0.4972, 0.3088], ["Al", 0.4985, 0.2504, 0.3115], ["Ga", 0.7471, 0.9992, 0.3092], ["Al", 0.501, 0.751, 0.3075], ["Ga", 0.7471, 0.4999, 0.3111], ["As", 0.1246, 0.125, 0.2706], ["As", 0.3754, 0.375, 0.2706], ["As", 0.1246, 0.625, 0.2706], ["As", 0.3754, 0.875, 0.2706], ["As", 0.6246, 0.125, 0.2706], ["As", 0.8754, 0.375, 0.2706], ["As", 0.6246, 0.625, 0.2706], ["As", 0.8754, 0.875, 0.2706], ["Al", 0.0, 0.0, 0.2319], ["Ga", 0.25, 0.25, 0.2319], ["Al", 0.0, 0.5, 0.2319], ["Ga", 0.25, 0.75, 0.2319], ["Al", 0.5, 0.0, 0.2319], ["Ga", 0.75, 0.25, 0.2319], ["Al", 0.5, 0.5, 0.2319], ["Ga", 0.75, 0.75, 0.2319], ["As", 0.1246, 0.375, 0.1933], ["As", 0.3754, 0.125, 0.1933], ["As", 0.1246, 0.875, 0.1933], ["As", 0.3754, 0.625, 0.1933], ["As", 0.6246, 0.375, 0.1933], ["As", 0.8754, 0.125, 0.1933], ["As", 0.6246, 0.875, 0.1933], ["As", 0.8754, 0.625, 0.1933], ["Al", 0.0, 0.25, 0.1546], ["Ga", 0.25, 0.0, 0.1546], ["Al", 0.0, 0.75, 0.1546], ["Ga", 0.25, 0.5, 0.1546], ["Al", 0.5, 0.25, 0.1546], ["Ga", 0.75, 0.0, 0.1546], ["Al", 0.5, 0.75, 0.1546], ["Ga", 0.75, 0.5, 0.1546], ["As", 0.1246, 0.125, 0.116], ["As", 0.3754, 0.375, 0.116], ["As", 0.1246, 0.625, 0.116], ["As", 0.3754, 0.875, 0.116], ["As", 0.6246, 0.125, 0.116], ["As", 0.8754, 0.375, 0.116], ["As", 0.6246, 0.625, 0.116], ["As", 0.8754, 0.875, 0.116], ["Al", 0.9953, 0.0047, 0.0788], ["Ga", 0.2518, 0.2514, 0.0764], ["Al", 0.9971, 0.5027, 0.0762], ["Ga", 0.2522, 0.7455, 0.0767], ["Al", 0.4996, 0.0022, 0.0764], ["Ga", 0.7459, 0.2547, 0.0746], ["Al", 0.4973, 0.4984, 0.0747], ["Ga", 0.7486, 0.7512, 0.0771], ["As", 0.1296, 0.3824, 0.0382], ["As", 0.3759, 0.1258, 0.0364], ["As", 0.1129, 0.8682, 0.0435], ["As", 0.3703, 0.6225, 0.0353], ["As", 0.6148, 0.371, 0.0332], ["As", 0.8806, 0.132, 0.0383], ["As", 0.6276, 0.8803, 0.039], ["As", 0.8668, 0.6227, 0.0383], ["Al", 0.0215, 0.246, 0.0007], ["Ga", 0.2121, 0.0167, 0.0094], ["Al", 0.9772, 0.7645, 0.0014], ["Ga", 0.2718, 0.4701, 0.994], ["Al", 0.4729, 0.2629, 0.9905], ["Ga", 0.7854, 0.9738, 0.0031], ["Al", 0.5129, 0.7435, 0.0009], ["Ga", 0.7079, 0.5371, 0.9992], ["Nb", 0.836, 0.2748, 0.8303], ["Nb", 0.4902, 0.4899, 0.5909], ["O", 0.1246, 0.1406, 0.9848], ["Nb", 0.1273, 0.6475, 0.9246], ["Nb", 0.8223, 0.8874, 0.466], ["O", 0.8536, 0.1475, 0.8578], ["O", 0.0471, 0.1149, 0.5593], ["O", 0.598, 0.4116, 0.9082], ["O", 0.8757, 0.6201, 0.8419], ["O", 0.0292, 0.1085, 0.7263], ["O", 0.4727, 0.922, 0.9061], ["O", 0.3662, 0.4562, 0.6971], ["O", 0.9269, 0.3389, 0.7269], ["O", 0.4367, 0.6702, 0.6867], ["O", 0.144, 0.7904, 0.7767], ["Nb", 0.7144, 0.3433, 0.538], ["Nb", 0.4954, 0.0967, 0.9102], ["O", 0.5201, 0.1726, 0.9542], ["O", 0.4202, 0.8357, 0.9744], ["O", 0.4729, 0.2051, 0.8732], ["O", 0.4336, 0.2832, 0.7556], ["O", 0.1727, 0.1477, 0.4858], ["O", 0.7809, 0.4902, 0.956], ["O", 0.5696, 0.5882, 0.557], ["O", 0.1837, 0.2537, 0.918], ["O", 0.7543, 0.242, 0.7788], ["O", 0.8733, 0.9647, 0.761], ["O", 0.9825, 0.2183, 0.7976], ["O", 0.6513, 0.0678, 0.8925], ["O", 0.1023, 0.1188, 0.4093], ["Nb", 0.8812, 0.0155, 0.7109], ["O", 0.929, 0.9933, 0.4275], ["O", 0.126, 0.9829, 0.889], ["O", 0.1122, 0.3674, 0.8562], ["O", 0.6069, 0.6451, 0.9824], ["O", 0.2668, 0.2867, 0.4295], ["O", 0.7946, 0.1513, 0.7088], ["Nb", 0.004, 0.505, 0.8548], ["Nb", 0.7498, 0.7507, 0.6708], ["O", 0.1124, 0.3608, 0.5383], ["Nb", 0.6692, 0.6515, 0.513], ["O", 0.7478, 0.4914, 0.5195], ["O", 0.2189, 0.5904, 0.7369], ["O", 0.1974, 0.7761, 0.6853], ["Nb", 0.9777, 0.8359, 0.7715], ["O", 0.352, 0.4174, 0.5755], ["O", 0.9758, 0.9745, 0.6643], ["O", 0.7589, 0.4703, 0.7574], ["Nb", 0.493, 0.5901, 0.7963], ["O", 0.3759, 0.7085, 0.8002], ["O", 0.7862, 0.2566, 0.9231], ["Nb", 0.0379, 0.2466, 0.7522], ["O", 0.4891, 0.2322, 0.4585], ["O", 0.5009, 0.5251, 0.7482], ["O", 0.7875, 0.8078, 0.4237], ["O", 0.3791, 0.8859, 0.4053], ["Nb", 0.2189, 0.6443, 0.7859], ["O", 0.9835, 0.8841, 0.822], ["O", 0.1945, 0.51, 0.4837], ["Nb", 0.042, 0.0577, 0.4648], ["O", 0.1117, 0.5301, 0.41], ["O", 0.0306, 0.7463, 0.8914], ["O", 0.2093, 0.5051, 0.9435], ["Nb", 0.2426, 0.5566, 0.4381], ["Nb", 0.4218, 0.7198, 0.5428], ["Nb", 0.6304, 0.1438, 0.4556], ["O", 0.6118, 0.6318, 0.3991], ["O", 0.7115, 0.0016, 0.476], ["O", 0.5678, 0.0459, 0.4194], ["Nb", 0.1397, 0.0989, 0.9315], ["O", 0.2008, 0.9517, 0.9611], ["Nb", 0.8741, 0.3954, 0.9299], ["O", 0.8608, 0.9361, 0.8941], ["O", 0.2545, 0.7211, 0.4303], ["O", 0.3615, 0.8026, 0.4965], ["O", 0.0072, 0.8498, 0.7202], ["O", 0.3298, 0.4924, 0.7923], ["O", 0.5168, 0.508, 0.838], ["O", 0.8912, 0.3846, 0.4002], ["Nb", 0.0039, 0.2321, 0.5338], ["O", 0.2321, 0.5888, 0.6417], ["O", 0.691, 0.7707, 0.6285], ["O", 0.7633, 0.8995, 0.6946], ["Nb", 0.2838, 0.6328, 0.6883], ["O", 0.9162, 0.7171, 0.6638], ["Nb", 0.542, 0.5075, 0.6932], ["Nb", 0.3397, 0.3981, 0.748], ["O", 0.9803, 0.112, 0.9265], ["O", 0.8903, 0.872, 0.9849], ["O", 0.3968, 0.6432, 0.594], ["O", 0.9499, 0.1815, 0.4864], ["O", 0.7937, 0.7582, 0.4976], ["O", 0.061, 0.6918, 0.968], ["O", 0.8857, 0.3819, 0.872], ["Nb", 0.5394, 0.3651, 0.8681], ["O", 0.667, 0.6202, 0.6931], ["O", 0.0984, 0.5779, 0.8109], ["O", 0.678, 0.3221, 0.8399], ["O", 0.1025, 0.7867, 0.6185], ["O", 0.5991, 0.3633, 0.5741], ["O", 0.3235, 0.0645, 0.921], ["Nb", 0.3393, 0.8861, 0.9344], ["O", 0.9874, 0.522, 0.9098], ["O", 0.962, 0.9428, 0.4924], ["O", 0.37, 0.0409, 0.4686], ["O", 0.2604, 0.7494, 0.9176], ["Nb", 0.8123, 0.5785, 0.7958], ["Nb", 0.3167, 0.8906, 0.4577], ["Nb", 0.7607, 0.3174, 0.7359], ["O", 0.5679, 0.7851, 0.5302], ["O", 0.9088, 0.4366, 0.8083], ["Nb", 0.3244, 0.2144, 0.4707], ["O", 0.9753, 0.3339, 0.9642], ["O", 0.1861, 0.3216, 0.7478], ["O", 0.6553, 0.643, 0.7972], ["Nb", 0.042, 0.8253, 0.6669], ["O", 0.2897, 0.8007, 0.5656], ["O", 0.3658, 0.5825, 0.5218], ["Nb", 0.2187, 0.6855, 0.5971], ["Nb", 0.9985, 0.8931, 0.8734], ["O", 0.6688, 0.2347, 0.5044], ["O", 0.3625, 0.3998, 0.8782], ["O", 0.1614, 0.9273, 0.4577], ["Nb", 0.2168, 0.4027, 0.8952], ["O", 0.331, 0.326, 0.5082], ["O", 0.3723, 0.3635, 0.9762], ["O", 0.5906, 0.6172, 0.4751], ["O", 0.5281, 0.4852, 0.6407], ["O", 0.8911, 0.6954, 0.7681], ["Nb", 0.2502, 0.4535, 0.5326], ["O", 0.1665, 0.5639, 0.8768], ["O", 0.859, 0.289, 0.5559], ["O", 0.1639, 0.5793, 0.5643], ["Nb", 0.7997, 0.0902, 0.9146], ["O", 0.3877, 0.5029, 0.4209], ["O", 0.6302, 0.3713, 0.7033], ["O", 0.75, 0.0456, 0.9591], ["O", 0.7312, 0.2244, 0.4279]]}, "structure_after_r2scan": {"lattice_angstrom": [[11.347, 0.0, 0.0], [0.0, 11.347, 0.0], [0.0, 0.0, 36.696]], "sites_fractional": [["Al", 0.0055, 0.0262, 0.3859], ["Ga", 0.2173, 0.2202, 0.3863], ["Al", 0.9976, 0.4782, 0.3848], ["Ga", 0.2794, 0.7774, 0.3814], ["Al", 0.4937, 0.9834, 0.3854], ["Ga", 0.7852, 0.2921, 0.3838], ["Al", 0.5076, 0.5323, 0.3895], ["Ga", 0.7261, 0.7246, 0.3845], ["As", 0.1268, 0.3645, 0.3456], ["As", 0.3731, 0.1228, 0.3503], ["As", 0.1202, 0.8798, 0.3504], ["As", 0.3763, 0.6289, 0.3452], ["As", 0.6176, 0.3808, 0.3519], ["As", 0.8711, 0.1312, 0.3469], ["As", 0.6263, 0.8728, 0.3467], ["As", 0.8807, 0.6242, 0.3498], ["Al", 0.9984, 0.2472, 0.3075], ["Ga", 0.25, 0.0006, 0.3094], ["Al", 0.9989, 0.7492, 0.31], ["Ga", 0.2492, 0.4981, 0.3087], ["Al", 0.5008, 0.2518, 0.3111], ["Ga", 0.7491, 0.0002, 0.3089], ["Al", 0.5026, 0.7528, 0.3075], ["Ga", 0.7489, 0.5006, 0.311], ["As", 0.1246, 0.125, 0.2706], ["As", 0.3754, 0.375, 0.2706], ["As", 0.1246, 0.625, 0.2706], ["As", 0.3754, 0.875, 0.2706], ["As", 0.6246, 0.125, 0.2706], ["As", 0.8754, 0.375, 0.2706], ["As", 0.6246, 0.625, 0.2706], ["As", 0.8754, 0.875, 0.2706], ["Al", 0.0, 0.0, 0.2319], ["Ga", 0.25, 0.25, 0.2319], ["Al", 0.0, 0.5, 0.2319], ["Ga", 0.25, 0.75, 0.2319], ["Al", 0.5, 0.0, 0.2319], ["Ga", 0.75, 0.25, 0.2319], ["Al", 0.5, 0.5, 0.2319], ["Ga", 0.75, 0.75, 0.2319], ["As", 0.1246, 0.375, 0.1933], ["As", 0.3754, 0.125, 0.1933], ["As", 0.1246, 0.875, 0.1933], ["As", 0.3754, 0.625, 0.1933], ["As", 0.6246, 0.375, 0.1933], ["As", 0.8754, 0.125, 0.1933], ["As", 0.6246, 0.875, 0.1933], ["As", 0.8754, 0.625, 0.1933], ["Al", 0.0, 0.25, 0.1546], ["Ga", 0.25, 0.0, 0.1546], ["Al", 0.0, 0.75, 0.1546], ["Ga", 0.25, 0.5, 0.1546], ["Al", 0.5, 0.25, 0.1546], ["Ga", 0.75, 0.0, 0.1546], ["Al", 0.5, 0.75, 0.1546], ["Ga", 0.75, 0.5, 0.1546], ["As", 0.1246, 0.125, 0.116], ["As", 0.3754, 0.375, 0.116], ["As", 0.1246, 0.625, 0.116], ["As", 0.3754, 0.875, 0.116], ["As", 0.6246, 0.125, 0.116], ["As", 0.8754, 0.375, 0.116], ["As", 0.6246, 0.625, 0.116], ["As", 0.8754, 0.875, 0.116], ["Al", 0.9963, 0.0037, 0.0788], ["Ga", 0.2536, 0.2492, 0.0772], ["Al", 0.999, 0.5009, 0.0768], ["Ga", 0.2539, 0.744, 0.0779], ["Al", 0.502, 0.9999, 0.0769], ["Ga", 0.7476, 0.253, 0.0755], ["Al", 0.4995, 0.4958, 0.0751], ["Ga", 0.751, 0.7492, 0.0777], ["As", 0.1326, 0.3805, 0.0391], ["As", 0.3786, 0.1239, 0.0371], ["As", 0.1155, 0.8652, 0.0443], ["As", 0.3715, 0.621, 0.0363], ["As", 0.6181, 0.3676, 0.0338], ["As", 0.881, 0.1312, 0.038], ["As", 0.6308, 0.8785, 0.0394], ["As", 0.8687, 0.6197, 0.0387], ["Al", 0.0254, 0.2437, 0.0018], ["Ga", 0.2178, 0.0122, 0.0111], ["Al", 0.9804, 0.762, 0.003], ["Ga", 0.2784, 0.4662, 0.9966], ["Al", 0.4768, 0.2587, 0.9922], ["Ga", 0.7886, 0.9704, 0.0037], ["Al", 0.5158, 0.7403, 0.003], ["Ga", 0.7096, 0.5345, 0.0007], ["Nb", 0.8455, 0.2768, 0.8317], ["Nb", 0.5215, 0.4873, 0.5909], ["O", 0.1307, 0.1385, 0.9865], ["Nb", 0.1338, 0.6445, 0.9271], ["Nb", 0.8337, 0.889, 0.4645], ["O", 0.8712, 0.1503, 0.8586], ["O", 0.0637, 0.1109, 0.5599], ["O", 0.5997, 0.3918, 0.9096], ["O", 0.9006, 0.6267, 0.8401], ["O", 0.0558, 0.1093, 0.7275], ["O", 0.4835, 0.918, 0.91], ["O", 0.3948, 0.4547, 0.698], ["O", 0.9555, 0.3409, 0.7281], ["O", 0.4626, 0.6712, 0.6907], ["O", 0.1641, 0.7801, 0.778], ["Nb", 0.7436, 0.344, 0.5365], ["Nb", 0.5019, 0.0912, 0.9121], ["O", 0.5256, 0.1666, 0.9559], ["O", 0.4203, 0.836, 0.9779], ["O", 0.4695, 0.197, 0.8743], ["O", 0.4638, 0.2819, 0.7563], ["O", 0.1798, 0.1532, 0.4911], ["O", 0.783, 0.4857, 0.9572], ["O", 0.5911, 0.5864, 0.5562], ["O", 0.1927, 0.2506, 0.9195], ["O", 0.7689, 0.2506, 0.778], ["O", 0.8981, 0.9691, 0.7619], ["O", 0.9995, 0.2221, 0.798], ["O", 0.6575, 0.0706, 0.8922], ["O", 0.1083, 0.115, 0.4107], ["Nb", 0.9113, 0.0166, 0.7118], ["O", 0.939, 0.9844, 0.4274], ["O", 0.1337, 0.9806, 0.8906], ["O", 0.1153, 0.3639, 0.8588], ["O", 0.6081, 0.6416, 0.9836], ["O", 0.2748, 0.2788, 0.4311], ["O", 0.8251, 0.1545, 0.7098], ["Nb", 0.0136, 0.5046, 0.8567], ["Nb", 0.7814, 0.7516, 0.6732], ["O", 0.1415, 0.3571, 0.543], ["Nb", 0.6946, 0.6563, 0.5133], ["O", 0.7653, 0.494, 0.5178], ["O", 0.2404, 0.5812, 0.7374], ["O", 0.2247, 0.7753, 0.6889], ["Nb", 0.0015, 0.8375, 0.7719], ["O", 0.3837, 0.4184, 0.5759], ["O", 0.0044, 0.9761, 0.665], ["O", 0.7905, 0.4763, 0.7549], ["Nb", 0.5118, 0.5848, 0.7979], ["O", 0.3934, 0.7009, 0.8023], ["O", 0.7967, 0.2525, 0.924], ["Nb", 0.0635, 0.2473, 0.7539], ["O", 0.5, 0.2325, 0.4605], ["O", 0.526, 0.5229, 0.7497], ["O", 0.7848, 0.8066, 0.4248], ["O", 0.3862, 0.8881, 0.4061], ["Nb", 0.2376, 0.6341, 0.7869], ["O", 0.0058, 0.8825, 0.8222], ["O", 0.2119, 0.5076, 0.4856], ["Nb", 0.0554, 0.0558, 0.4642], ["O", 0.1157, 0.5312, 0.4124], ["O", 0.0393, 0.7459, 0.8939], ["O", 0.2147, 0.5007, 0.9444], ["Nb", 0.2501, 0.5574, 0.4387], ["Nb", 0.4474, 0.7202, 0.5423], ["Nb", 0.6421, 0.1421, 0.456], ["O", 0.6143, 0.6281, 0.4011], ["O", 0.7224, 0.0012, 0.4768], ["O", 0.5735, 0.0471, 0.4203], ["Nb", 0.1461, 0.0966, 0.9338], ["O", 0.2042, 0.9477, 0.9625], ["Nb", 0.8798, 0.3947, 0.9313], ["O", 0.8697, 0.9361, 0.8925], ["O", 0.2647, 0.7218, 0.4326], ["O", 0.3899, 0.8039, 0.4968], ["O", 0.0381, 0.8605, 0.7217], ["O", 0.3524, 0.486, 0.7929], ["O", 0.5345, 0.4972, 0.8384], ["O", 0.8952, 0.387, 0.4026], ["Nb", 0.0408, 0.225, 0.5309], ["O", 0.2621, 0.59, 0.6436], ["O", 0.7239, 0.7706, 0.6307], ["O", 0.7918, 0.9003, 0.6967], ["Nb", 0.3092, 0.632, 0.6902], ["O", 0.9488, 0.7183, 0.6671], ["Nb", 0.5683, 0.5113, 0.6936], ["Nb", 0.3666, 0.3937, 0.7482], ["O", 0.987, 0.1061, 0.9285], ["O", 0.8928, 0.8676, 0.9858], ["O", 0.4238, 0.6441, 0.5945], ["O", 0.9624, 0.1759, 0.4855], ["O", 0.8175, 0.7602, 0.498], ["O", 0.0676, 0.6879, 0.9702], ["O", 0.8877, 0.3871, 0.8733], ["Nb", 0.5429, 0.3513, 0.8687], ["O", 0.6932, 0.6245, 0.6949], ["O", 0.1184, 0.5649, 0.8112], ["O", 0.6858, 0.3061, 0.8417], ["O", 0.1387, 0.7907, 0.6214], ["O", 0.6363, 0.3681, 0.5759], ["O", 0.3302, 0.0596, 0.9231], ["Nb", 0.3451, 0.8829, 0.9368], ["O", 0.9924, 0.522, 0.9113], ["O", 0.9753, 0.9426, 0.4916], ["O", 0.3803, 0.0419, 0.4705], ["O", 0.2678, 0.7445, 0.9202], ["Nb", 0.8322, 0.5805, 0.7943], ["Nb", 0.3333, 0.8895, 0.4585], ["Nb", 0.7872, 0.3186, 0.7348], ["O", 0.5955, 0.7878, 0.5354], ["O", 0.9193, 0.4363, 0.8101], ["Nb", 0.3379, 0.2121, 0.4717], ["O", 0.9816, 0.333, 0.9652], ["O", 0.2149, 0.3162, 0.7507], ["O", 0.6764, 0.6366, 0.7996], ["Nb", 0.0731, 0.8281, 0.6678], ["O", 0.316, 0.8017, 0.5661], ["O", 0.3876, 0.5821, 0.5223], ["Nb", 0.2507, 0.6857, 0.5979], ["Nb", 0.0097, 0.8906, 0.874], ["O", 0.6862, 0.2375, 0.5045], ["O", 0.3687, 0.4007, 0.8787], ["O", 0.1787, 0.9276, 0.4612], ["Nb", 0.2244, 0.3996, 0.8972], ["O", 0.3491, 0.3231, 0.5098], ["O", 0.377, 0.3602, 0.9777], ["O", 0.6031, 0.6355, 0.4773], ["O", 0.5566, 0.4918, 0.6422], ["O", 0.9104, 0.701, 0.7669], ["Nb", 0.2733, 0.4525, 0.533], ["O", 0.1717, 0.5615, 0.8784], ["O", 0.8923, 0.2932, 0.5501], ["O", 0.1905, 0.578, 0.5669], ["Nb", 0.8061, 0.0873, 0.9148], ["O", 0.3914, 0.499, 0.4213], ["O", 0.6565, 0.3741, 0.7034], ["O", 0.755, 0.0384, 0.9585], ["O", 0.7412, 0.2215, 0.4282]]}, "definitions": "The barrier for holes is the channel's valence edge less the insulator's, and that for electrons is the insulator's conduction edge less the channel's. By our own rule, the glass's valence edge passes over one filled level for every 20 anions, which in oxides usually puts it 0.2 to 0.7 eV under the highest, and with nitrogen can put it further. Its conduction edge passes over up to as many empty levels that are spread over fewer than ten atoms.", "run_times": ["r²SCAN and HSE06 on the channel's crystal in our DFT code (8 atoms): 41 s on 16 vCPUs (AMD EPYC).", "melt, quench and vibrations of the glass with PET-MAD, 6 runs (98 atoms): 1,696 to 1,790 s each on 4 vCPUs (Intel Xeon).", "r²SCAN relaxation of the glass in our DFT code, 6 runs (98 atoms): 217 to 749 s each on 16 vCPUs (AMD EPYC, Intel Xeon).", "levels of the glass in our DFT code, once with HSE06 and twice with dielectric-dependent PBE0, 6 runs (98 atoms): 242 to 459 s each on 16 vCPUs (AMD EPYC).", "melt and quench of the insulator on the channel with PET-MAD, 10 runs (226 atoms): 502 to 2,036 s each on 16 vCPUs (AMD EPYC, Intel Xeon).", "r²SCAN relaxation of the stack in our DFT code, 10 runs (226 atoms): 325 to 538 s each on 16 vCPUs (AMD EPYC, Intel Xeon)."]}